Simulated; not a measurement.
{"formula": "La4ON2", "space_group": "R-3m", "property": "plasma frequency and Fermi velocity", "method": {"name": "r²SCAN+rVV10", "program": "The DFT code and BoltzTraP2 26.3.1", "known_error": "In our tests on 28 metals, its plasma frequencies missed the measured ones by 13% in the median and were mostly too high, most of all in the magnets Fe and FeSn, at 1.7 and 2.6 times the measured."}, "notes": ["BoltzTraP2 interpolated the bands from 420 irreducible k-points. The sums over the Fermi surface are at 300 K, without spin–orbit coupling. The plasma frequency is Drude's, unscreened. All electrons are taken to have one mean free path λ, which isn't calculated. Correlations that make electrons heavier are left out.", "These are the figures of the magnetic order that is given, and can change much with that order."], "caution": "The crystal's structure or ground state is in some doubt; see the notes after the results.", "structure": {"cell": {"a": 3.672, "c": 38.075}, "sites": [["La", "6c", 0, 0, 0.1167], ["La", "6c", 0, 0, 0.2926], ["O", "3a", 0, 0, 0], ["N", "6c", 0, 0, 0.4119]], "relaxed_in": "r²SCAN+rVV10", "starting_structure": "a calculated one from the Alexandria database"}, "values": {"plasma_frequency_eV": 2.91, "rms_fermi_velocity_1e5_m_per_s": 4.33, "resistivity_times_mean_free_path_1e-16_ohm_m2": 27.0, "lowest_plasma_frequency_eV": 1.81, "highest_plasma_frequency_eV": 3.32, "resistivity_times_mean_free_path_along_best_axis_1e-16_ohm_m2": 20.4, "resistivity_times_mean_free_path_along_worst_axis_1e-16_ohm_m2": 77.3, "spin_polarisation_of_current_percent": -22}, "ground_state": {"method": "r²SCAN+rVV10", "program": "dft", "energy_above_hull_meV_per_atom": 32, "magnetic_order": "ferromagnetic", "kind_of_order_is_decided_in_this_method": false}, "notes_on_the_results": {"notes": ["The plasma frequency is 3.32 eV in the ab plane and 1.81 along c, with a root mean square of 2.91.", "The resistivity times λ is 20.4 × 10⁻¹⁶ Ω m² in the ab plane and 77.3 along c, with a harmonic mean of 27.0.", "The mean plasma frequency is 1.82 eV for the majority spin and 2.27 eV for the minority spin, which add in squares. In these sums the two spins have 0.23 and 0.14 states per eV and atom, with root-mean-square velocities of 3.41 and 5.54 × 10⁵ m/s. With one relaxation time, the current's spin polarisation is 22%, in favour of the minority spin.", "The remaining notes are on the crystal's structure and ground state.", "The magnetic order is undecided, since a rougher run with opposed spins, which are slight within the atomic spheres, ended near or below parallel spins and wasn't followed up. DFT often gives a metal weak moments that the real one lacks, so this one's may not be real."]}, "run_times": {"this_property": ["r²SCAN+rVV10 single point with band energies, 5 runs (7 atoms, 675 k-points, spin-polarised): from 15 s (bands at 72 k-points) to 30 s (bands at 320 k-points) on 16 vCPUs (AMD EPYC), summing to 2.0 min.", "BoltzTraP2, band interpolation and Boltzmann transport, 3 runs (7 atoms): from 6 s (7 bands, 72 irreducible k-points) to 8 s (8 bands, 420 irreducible k-points) on 4 vCPUs (Intel Xeon), summing to 20 s.", "Together these used 33 vCPU-minutes."]}}